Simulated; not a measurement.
{"formula": "KAuI6", "space_group": "P-1", "property": "electric field gradients and quadrupole couplings", "method": {"name": "r²SCAN+rVV10", "program": "dft", "known_error": "These runs use's own PAW data, which differ from the ground state's."}, "notes": ["The gradients are for atoms at rest. Vzz is the tensor's principal value of largest size. A coupling is the size of eQVzz/h, for the isotope's tabulated quadrupole moment Q (Stone, IAEA, INDC(NDS)-0833, 2021). A site's number counts its element's sites in the structure's order.", "Spin–orbit coupling is left out, which can move the gradients at and beside Au and I. In our tests it moved some heavy elements' by next to nothing, and Bi's in Bi₂Se₃ by over half.", "The remaining notes are on the crystal's structure and ground state.", "With spin–orbit coupling a gap in r²SCAN+rVV10 is usually too narrow, so it needn't be nearer the real one than the gap without."], "caution": "The crystal's structure or ground state is in some doubt; see the notes after the results.", "values": {"sites": {"K": {"Vzz_1e21_V_per_m2": 1.2, "asymmetry": 0.75, "isotope": "39K", "quadrupole_coupling_size_MHz": 1.75, "highest_NQR_line_MHz": 0.956}, "Au": {"Vzz_1e21_V_per_m2": 13.4, "asymmetry": 0.49, "Vzz_axis": "at 90° to its shortest bond (to I)", "isotope": "197Au", "quadrupole_coupling_size_MHz": 177, "highest_NQR_line_MHz": 91.7}, "I1": {"Vzz_1e21_V_per_m2": 117, "asymmetry": 0.03, "isotope": "127I", "quadrupole_coupling_size_MHz": 1949, "highest_NQR_line_MHz": 585}, "I2": {"Vzz_1e21_V_per_m2": 75.8, "asymmetry": 0.56, "isotope": "127I", "quadrupole_coupling_size_MHz": 1261, "highest_NQR_line_MHz": 359}, "I3": {"Vzz_1e21_V_per_m2": 84.4, "asymmetry": 0.15, "isotope": "127I", "quadrupole_coupling_size_MHz": 1404, "highest_NQR_line_MHz": 419}}}, "structure": {"cell": {"a": 5.605, "b": 8.042, "c": 7.585, "alpha": 97.65, "beta": 105.49, "gamma": 94.06}, "sites": [["K", "1a", 0, 0, 0], ["Au", "1e", 0.5, 0.5, 0], ["I", "2i", 0.2147, 0.1161, 0.5729], ["I", "2i", 0.2588, 0.6291, 0.2346], ["I", "2i", 0.4077, 0.7542, 0.8116]], "relaxed_in": "r²SCAN+rVV10", "starting_structure": "a calculated one from the Alexandria database"}, "ground_state": {"method": "r²SCAN+rVV10", "program": "dft", "energy_above_hull_meV_per_atom": 10, "magnetic_order": "none"}, "notes_on_the_results": {"notes": ["By Löwdin's projections in the DFT code, Au's d orbitals hold 9.52 electrons, and dxy + dx²−y² − (dxz + dyz)/2 − dz² is −0.38, with z along the axis of Vzz. These counts move charge from anions to cations, so they compare only between sites with like neighbours, and to about 0.03 electron. A positive imbalance makes Vzz more positive, but uneven p orbitals, which aren't counted, often outweigh it.", "The gradient at Au is less sure than the known error says. Those of linear gold(I) were 11 to 38% too small, and those of square-planar gold(III) up to 1.9 mm/s off, most of all where the measured one is near zero.", "The remaining notes are on the crystal's structure and ground state.", "The crystal's relaxation moved far from the starting structure.", "In our tests on compounds of Rh, Ir, Pd, Pt or Au with oxygen or a halogen, so narrow a gap in r²SCAN+rVV10 was typically 45 to 65% narrower than HSE06's, which may itself be too wide."]}, "run_times": {"this_property": ["r²SCAN+rVV10 single point with electric field gradients (8 atoms, 140 k-points): 60 s on 4 vCPUs (Intel Xeon).", "r²SCAN+rVV10 single point (8 atoms, 140 k-points): 20 s on 16 vCPUs (Intel Xeon).", "Together these used 9.3 vCPU-minutes."]}}